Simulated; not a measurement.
{"formula": "La3Pt4Zn2", "space_group": "C2/m", "property": "orbital make-up of the electronic states", "method": {"name": "r²SCAN, with Löwdin's projections of the states", "program": "our DFT code", "known_error": "In our tests on 61 crystals, our DFT code and VASP agreed within 0.05 eV on a centre and 1 point on a share nine times in ten, but another choice of orbitals often changes a share by 10 to 60% of itself, and typically moves a centre by 0.1 eV, or by 0.3 for an early metal's d and 0.7 for a metal's p."}, "notes": ["Our DFT code projects the states on free atoms' orbitals, made orthogonal by Löwdin's method, and our own script averages over energy, so counts and shares are approximate.", "A shell's centre is the mean energy of the middle 80% of its filled states, over all its element's atoms, and its marks are the means around their 10% and 90% points. Its count includes its share of the bonds, so a formally empty shell has one too.", "In our tests against measurement (in arXiv:1505.05245 and arXiv:2007.11150), r²SCAN put the d states of Zn and Cd 1.6 to 3.2 eV too high.", "Energies are from the Fermi level, and states are counted down to −12 eV, or −17 for La 5d and Zn 3d. A shell may have gaps between its marks, so its centre is a mean and needn't be a level. Weight in a distant band can pull a mark far out, and the centre too.", "Densities of states are of both spins, and are converged to about 5%, except beside narrow peaks and in dips. Those at the Fermi level are averaged over about 0.1 eV, so beside a steep edge they take in its tail.", "The rest of the states lies in shells that aren't named, such as most elements' outer s, or in no orbital, as between the atoms. Most metals' empty p shells aren't projected on, so their neighbours' counts and shares take in part of that weight.", "The d shell of La is wide enough to take in part of the neighbours' states, so its weight in the filled states and at the Fermi level can be too high.", "The f shell of La is empty in the free atom, so its count is mixed in from other states, and its weight in the filled states and at the Fermi level depends much on the projection.", "These states are calculated without spin–orbit coupling, which would split Pt 5d."], "values": {"filled_shells": {"La 5d": {"electrons_per_atom": 2.2, "centre_eV": -2.99, "lower_mark_eV": -5.5, "upper_mark_eV": -0.4}, "La 4f": {"electrons_per_atom": 0.2, "centre_eV": -2.44, "lower_mark_eV": -4.4, "upper_mark_eV": -0.3}, "Pt 5d": {"electrons_per_atom": 9.1, "centre_eV": -3.29, "lower_mark_eV": -4.6, "upper_mark_eV": -2.1}, "Zn 3d": {"electrons_per_atom": 10.0, "centre_eV": -7.38, "lower_mark_eV": -7.5, "upper_mark_eV": -7.0}}, "states_at_the_fermi_level_per_eV_per_atom": 0.57, "mean_states_per_eV_per_atom_in_ranges_from_the_fermi_level": {"−1.5 to 0 eV": 0.36, "−0.3 to 0 eV": 0.46, "0 to 0.3 eV": 0.7, "0 to 1.5 eV": 0.73}, "shares_at_the_fermi_level_percent": {"La 5d": 50, "Pt 5d": 13, "La 4f": 5, "the rest": 32}, "states_at_the_fermi_level_per_eV_per_atom_of_its_element": {"La 5d": 0.84, "La 4f": 0.09, "Pt 5d": 0.16, "Zn 3d": 0.008}}, "structure": {"cell": {"a": 11.512, "b": 4.294, "c": 8.832, "beta": 114.62}, "sites": [["La", "2a", 0, 0, 0], ["La", "4i", 0.3608, 0, 0.3051], ["Pt", "4i", 0.082, 0, 0.4119], ["Pt", "4i", 0.2945, 0, 0.9286], ["Zn", "4i", 0.335, 0, 0.6634]], "relaxed_in": "r²SCAN", "starting_structure": "a calculated one from the Alexandria database"}, "ground_state": {"method": "r²SCAN", "program": "our DFT code", "energy_above_hull_meV_per_atom": 20, "magnetic_order": "none"}, "notes_on_the_results": {"notes": ["Within 1.5 eV of the Fermi level the density of states, per eV and atom and averaged over about 0.1 eV, is highest (0.92) at +0.95 eV. Within 1.5 eV of the Fermi level it is lowest (0.30) at the lower end of that range."]}, "run_times": {"this_property": ["Our DFT code, r²SCAN single point with density of states (9 atoms, 9×9×9 k-mesh, 17×17×17 k-mesh for the density of states): 1.9 min on 16 vCPUs (AMD EPYC)."]}}